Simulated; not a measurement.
{"property": "binding of a point defect to a dislocation", "host": "InP", "host_structure": "zinc-blende", "dislocation": "90° Shockley partial", "burgers_vector": "1/6⟨112⟩, 2.41 Å long", "line": "⟨110⟩", "glide_plane": "{111}", "core": "P core", "form": "glide set, with the double-period reconstruction", "defect": "interstitial Ni", "series": ["Interstitials at the 90° Shockley partial (P core; double period) in InP, by defect", "Interstitial Ni at the dislocations of InP, by dislocation"], "definition": "The defect's energy in the perfect crystal less that at its best place found at the core, each over the same cell without it, so that a positive value means attraction. The defect is defined by the atoms added and removed, and may take any shape. The main value has the Fermi level at the middle of each method's own gap, and on each side the charge that HSE06 makes stable there, among those found. The cores' own bands keep their filling.", "cell": "A periodic cell of 576 atoms, 16.7 Å long along the line, has two straight dislocations of opposite sign, joined by a ribbon of intrinsic stacking fault. Each lies 20 Å from the nearest other, and the cell was strained to cancel its mean stress, except along the line. The two cores are chemically unlike, and can carry opposite charges, which shifts each one's electrostatic potential. One dislocation takes the defect.", "method": "Plane-wave PAW DFT in our DFT code, at 0 K, with no vibrations or spin–orbit coupling. Every run has a cutoff of 330 eV (the middle of its fade, and below the program's default for many elements) and Gaussian smearing of 0.01 eV. r²SCAN relaxed the structures, at its own lattice. The values in HSE06 and a dielectric-dependent r²SCAN hybrid (10.3% exact exchange, which is 1/ε∞ in r²SCAN) are single points on those. Each supercell's energy follows our DFT code's search for lower electronic states, magnetic ones included. The reference is a perfect supercell of 576 atoms with the same length along the line. Forces are under 0.02 eV/Å, at the k-point (¼, ¼, ¼). Charged cells have Kumagai and Oba's correction, with r²SCAN's static permittivity (a mean of 12.7), and the two cells are aligned by the potential at the atoms farthest from the cores. A charge counts only where our own test finds its carriers bound to the defect, and not spread through the cell or along a core. A carrier that only a hybrid's own relaxation would trap is missed.", "search": "At the core the learned potential PET-OMat made 96 relaxations, from unlike hollows and other places and from random leaps. At each charge of the main search another learned potential relaxed 76 starts. In 184 more in all, the interstitial had changed places with a near atom. DFT relaxed 31 structures: the lowest of those, and at other charges its own lowest and some with a bond opened, and some for their likeness to the crystal's best. The perfect crystal was searched likewise, with 9 in DFT.", "known_errors": "This kind of calculation missed its small check against measurements. In Si, r²SCAN binds neutral O 44% and neutral B 90% more strongly than measured, and neutral Au 53% more weakly, though measurements average over sites. A weaker check of sites, mostly against images of nitride alloys, passed with 9 of 10: in eight cases in GaN, AlN and diamond (four from one experiment) r²SCAN puts the solute on the observed side of the core, as its size alone would, and in GaN it picks the dislocation that gathers more Al, but not the one that gathers more Mg. Binding energies in other hosts, and the charge levels, are unchecked. In 15 repeats, a cell with 1.8 times the atoms changed r²SCAN's binding by 0.025 eV (3%) on average, and by up to 0.08 eV (20%) for a charged dopant in GaAs. In 5, a longer line changed it by 0.016 eV (1%) on average. In 29 random cases, two searches from different seeds, one twice as wide and neither with exchanges of atoms, gave main values within 0.05 eV in 25. For a vacancy and an interstitial in SiC they differed by 0.6 and 0.7 eV (19 and 66%). In 6 cases the energy at some charge differed by over 0.1 eV, so the other charges and the levels are less sure. On 67 bindings in 14 semiconductors, r²SCAN in VASP differed by 0.024 eV (2%) on average, and at most by 0.18 eV (43%), for Cu in InP. That leaves out five in which VASP ended in another spin state, and those in which it gave no value. In 58 tests of r²SCAN, PBEsol and RPBE on small cells, these settings gave forces within 0.5% of those at 600 eV with the default cores.", "doubts": ["A charged defect's binding here includes the electrostatic potential of a charged line, which depends on the distance to the other core, and in a real crystal on its screening.", "Some of these results are doubtful; see the notes after them."], "charge": {"at_the_core": -1, "in_the_perfect_crystal": 1}, "binding_energy_eV": {"r²SCAN": 0.81, "HSE06": 0.36, "dielectric-dependent r²SCAN hybrid": 0.69}, "agreement": "All find attraction. They span 0.45 eV, or 73% of their mean size.", "by_charge": {"+2": {"r²SCAN at the core": "changes the other dislocation's bonds, probably by passing carriers to it", "r²SCAN in the perfect crystal": "4 P at 2.39–2.48 Å, 2.0 μB, and metastable, as freeing carriers to a band gains 0.22 eV"}, "+1": {"r²SCAN at the core": "leaves holes in a band", "r²SCAN in the perfect crystal": "3 P + 3 In at 2.27–2.75 Å, 1.0 μB"}, "0": {"r²SCAN at the core": "3 P + 1 In at 2.12–2.50 Å, 0.0 μB", "r²SCAN in the perfect crystal": "3 P + 3 In at 2.34–2.64 Å, 0.0 μB", "binding_eV": {"r²SCAN": 0.81, "HSE06": 0.71}}, "−1": {"r²SCAN at the core": "3 P + 1 In at 2.22–2.47 Å, 1.0 μB", "r²SCAN in the perfect crystal": "not calculated"}, "−2": {"r²SCAN at the core": "3 P + 1 In at 2.15–2.42 Å, 0.0 μB", "r²SCAN in the perfect crystal": "not calculated"}, "−3": {"r²SCAN at the core": "3 P + 1 In at 2.13–2.41 Å, 1.0 μB, but not stable while the clean core is neutral, so the core itself may hold these carriers", "r²SCAN in the perfect crystal": "not calculated"}}, "charge_levels": {"about": "Transitions between the charges that count, in eV above the perfect crystal's valence edge, so with no shallow, hydrogen-like ones. HSE06 has only the charges that r²SCAN makes stable, or nearly so, in or near its gap, at the core or in the crystal. The core's are given only within the window in which the clean core stays neutral, as judged by the clean array's bands and by opening a bond to trap two carriers. Here it's narrowed by a deeper trap, which separate runs found by relaxing a guest's charged form without the guest.", "r²SCAN": {"crystal's_gap": 1.03, "in_the_perfect_crystal": {"+1/0": 0.49}, "window": [0.49, 0.97], "at_the_core": {"0/−1": 0.54, "−1/−2": 0.67}, "binding_eV_with_the_Fermi_level_at_the_window's_ends": [0.81, 1.54]}, "HSE06": {"crystal's_gap": 1.36, "in_the_perfect_crystal": {"+1/0": 1.09}, "window": [0.55, 1.23], "at_the_core": {"0/−1": 0.62, "−1/−2": 1.1}, "binding_eV_with_the_Fermi_level_at_the_window's_ends": [0.18, 1.46]}}, "by_place": {"about": "r²SCAN's binding at each unlike place that it relaxed, with the charge 0 there and in the perfect crystal. It leaves out 2 where the defect didn't hold that charge or the other dislocation changed, which may be lower.", "columns": ["x from the core's middle (Å)", "y", "the clean site's volume (% over the crystal's)", "nearest atoms", "binding (eV)"], "rows": [[1.4, 1.3, 1.6, "3 P + 1 In at 2.12–2.50 Å", 0.81], [-0.5, 1.9, 1.7, "2 P + 2 In at 2.12–2.60 Å", 0.73], [0.4, 2.2, 2.8, "3 P + 2 In at 2.31–2.63 Å", 0.55], [3.5, 2.0, 2.0, "3 P + 3 In at 2.19–2.66 Å", 0.55], [-2.5, -1.0, -1.1, "3 P + 2 In at 2.21–2.65 Å", 0.52]]}, "structures_in_r²SCAN": {"about": "Of the main states. Atoms are given in Å from the guest, with z along the line, and at the core y normal to {111}. The crystal's nearest neighbours are 2.56 Å apart. An interstitial's clean site is the six nearest atoms of the clean cell. A Löwdin charge depends on its basis, and suits only a comparison of the two places.", "clean_core": {"period_ang": 8.35, "in_8.35_ang_of_line": {"rings_of_3_4_5_or_7_atoms": {"5": 4, "7": 8}, "atoms_without_their_four_usual_neighbours": {"P bonded to 3 In and 1 P": 4}}, "shortest_and_longest_bonds_ang": {"In–P": [2.49, 2.71], "P–P": [2.24, 2.24]}, "least_and_greatest_bond_angle_deg": [92, 133]}, "at_the_core": {"ang_from_the_core's_middle": 1.7, "side": "away from the extra half-plane (stretched)", "clean_site's_Voronoi_volume_percent_over_the_crystal's": 1.6, "electron's_potential_energy_at_the_clean_site_over_the_far_atoms'_eV": -0.57, "nearest_atoms": "3 P + 1 In at 2.22–2.47 Å", "host_atoms_that_moved_over_0.3_bonds": 2, "Lowdin_charge_e": 0.65, "moment_added_to_the_cell_muB": 1.0, "guest's_Hirshfeld_moment_muB": 0.65, "charge_correction_eV": 0.05, "atoms": ["Ni 0.00 0.00 0.00", "P -1.26 -1.10 -1.46", "P 1.89 -1.15 0.27", "P -0.89 2.03 0.37", "In -2.04 -0.68 1.21", "In 1.55 3.02 0.34", "In -0.27 -0.24 -3.62", "In 3.18 -0.32 -1.77", "In 3.15 -0.29 2.30", "P 2.81 2.24 -1.78", "In -2.09 3.08 -1.70", "In -1.14 -3.67 -1.60", "In -3.78 -0.32 -1.94", "P 2.82 2.26 2.43", "In 2.32 -3.67 0.36", "In -2.16 2.90 2.48", "P -1.96 -1.50 3.64", "P -0.84 2.25 -3.81", "P -4.33 -1.32 0.35", "P 2.06 -1.21 -3.90", "P -0.04 -4.56 0.53"]}, "in_the_perfect_crystal": {"nearest_atoms": "3 P + 3 In at 2.27–2.75 Å", "host_atoms_that_moved_over_0.3_bonds": 0, "Lowdin_charge_e": 0.66, "moment_added_to_the_cell_muB": 1.0, "guest's_Hirshfeld_moment_muB": 0.64, "charge_correction_eV": 0.05, "atoms": ["Ni 0.00 0.00 0.00", "P -1.53 1.09 -1.27", "P 1.97 1.09 0.73", "P -0.37 -2.22 0.74", "In -1.61 -1.58 -1.46", "In 0.95 2.05 -1.47", "In 2.16 -1.54 0.71", "P -1.59 1.12 2.86", "In -2.80 1.98 0.78", "In 0.82 1.98 2.86", "In -1.60 -1.43 2.86", "P -0.34 -2.34 -3.50", "P 2.09 1.11 -3.51", "P 3.30 -2.33 -1.40", "In 2.06 -1.45 -3.46"]}}, "notes_on_the_results": {"doubts": ["In HSE06 no state at the core was found to hold the charge of +1 that the defect has in the crystal, so the binding is a lower bound."]}, "run_times": ["r²SCAN relaxation of the host alone in the dipole's cell, with a search for lower electronic states, in our DFT code (576 atoms): 53 s on one H100.", "a search of a defect's sites and shapes, with the learned potential PET-OMat, 2 runs (576 atoms): 179 to 873 s each on 16 vCPUs (AMD EPYC, Intel Xeon).", "r²SCAN relaxation of the defect in the dipole's cell, with a search for lower electronic states, in our DFT code, 31 runs (577 atoms): 100 to 351 s each on one H100.", "relaxations with a learned potential, and not DFT, 15 runs (577 atoms): 6 to 27 s each on one shared H100.", "r²SCAN relaxation of the host after the guest has left, in the dipole's cell, with a search for lower electronic states, in our DFT code, 5 runs (576 atoms): 74 to 579 s each on one H100.", "HSE06 single point of the defect in the dipole's cell, with a search for lower electronic states, in our DFT code, 4 runs (577 atoms): 224 to 894 s each on one H100.", "HSE06 single point of the host alone in the dipole's cell, with a search for lower electronic states, in our DFT code (576 atoms): 114 s on one H100.", "r²SCAN relaxation of carriers that the clean core traps, in the dipole's cell, with a search for lower electronic states, in our DFT code (576 atoms): 789 s on one H100.", "r²SCAN relaxation of carriers that the clean core traps, in the dipole's cell, with a search for lower electronic states, in our DFT code (576 atoms): 63 s on one H200.", "HSE06 single point of carriers that the clean core traps, in the dipole's cell, with a search for lower electronic states, in our DFT code (576 atoms): 121 s on one H100.", "dielectric-dependent r²SCAN hybrid single point of the defect in the dipole's cell, with a search for lower electronic states, in our DFT code (577 atoms): 246 s on one H100.", "dielectric-dependent r²SCAN hybrid single point of the host alone in the dipole's cell, with a search for lower electronic states, in our DFT code (576 atoms): 139 s on one H200.", "r²SCAN relaxation of the host alone in the perfect supercell, with a search for lower electronic states, in our DFT code (576 atoms): 46 s on one H100.", "r²SCAN relaxation of the defect in the perfect supercell, with a search for lower electronic states, in our DFT code, 9 runs (577 atoms): 73 to 210 s each on one H100.", "HSE06 single point of the defect in the perfect supercell, with a search for lower electronic states, in our DFT code, 3 runs (577 atoms): 167 to 693 s each on one H100.", "HSE06 single point of the host alone in the perfect supercell, with a search for lower electronic states, in our DFT code (576 atoms): 111 s on one H200.", "dielectric-dependent r²SCAN hybrid single point of the defect in the perfect supercell, with a search for lower electronic states, in our DFT code (577 atoms): 520 s on one H100.", "dielectric-dependent r²SCAN hybrid single point of the host alone in the perfect supercell, with a search for lower electronic states, in our DFT code (576 atoms): 148 s on one H200."]}